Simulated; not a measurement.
{"formula": "TiPd6Au2", "space_group": "Fmmm", "property": "orbital make-up of the electronic states", "method": {"name": "r²SCAN, with Löwdin's projections of the states", "program": "our DFT code", "known_error": "In our tests on 61 crystals, our DFT code and VASP agreed within 0.05 eV on a centre and 1 point on a share nine times in ten, but another choice of orbitals often changes a share by 10 to 60% of itself, and typically moves a centre by 0.1 eV, or by 0.3 for an early metal's d and 0.7 for a metal's p."}, "notes": ["Our DFT code projects the states on free atoms' orbitals, made orthogonal by Löwdin's method, and our own script averages over energy, so counts and shares are approximate.", "A shell's centre is the mean energy of the middle 80% of its filled states, over all its element's atoms, and its marks are the means around their 10% and 90% points. Its count includes its share of the bonds, so a formally empty shell has one too.", "Energies are from the Fermi level, and states are counted down to −12 eV, or −17 for Ti 3d. A shell may have gaps between its marks, so its centre is a mean and needn't be a level. Weight in a distant band can pull a mark far out, and the centre too.", "Densities of states are of both spins, and are converged to about 5%, except beside narrow peaks and in dips. Those at the Fermi level are averaged over about 0.1 eV, so beside a steep edge they take in its tail.", "The rest of the states lies in shells that aren't named, such as most elements' outer s, or in no orbital, as between the atoms. Most metals' empty p shells aren't projected on, so their neighbours' counts and shares take in part of that weight.", "These states are calculated without spin–orbit coupling, which would split Au 5d."], "caution": "The crystal's structure or ground state is in some doubt; see the notes after the results.", "values": {"filled_shells": {"Ti 3d": {"electrons_per_atom": 2.6, "centre_eV": -2.73, "lower_mark_eV": -5.4, "upper_mark_eV": -0.7}, "Pd 4d": {"electrons_per_atom": 9.3, "centre_eV": -2.63, "lower_mark_eV": -4.9, "upper_mark_eV": -0.8}, "Au 5d": {"electrons_per_atom": 9.6, "centre_eV": -4.65, "lower_mark_eV": -6.0, "upper_mark_eV": -1.9}}, "states_at_the_fermi_level_per_eV_per_atom": 0.43, "mean_states_per_eV_per_atom_in_ranges_from_the_fermi_level": {"−1.5 to 0 eV": 1.24, "−0.3 to 0 eV": 0.55, "0 to 0.3 eV": 0.44, "0 to 1.5 eV": 0.73}, "shares_at_the_fermi_level_percent": {"Pd 4d": 54, "Ti 3d": 16, "Au 5d": 6, "the rest": 24}, "states_at_the_fermi_level_per_eV_per_atom_of_its_element": {"Ti 3d": 0.62, "Pd 4d": 0.35, "Au 5d": 0.11}}, "structure": {"cell": {"a": 4.034, "b": 11.489, "c": 11.972}, "sites": [["Ti", "4a", 0, 0, 0], ["Pd", "8h", 0, 0.3376, 0], ["Pd", "16m", 0, 0.1661, 0.1615], ["Au", "8i", 0, 0, 0.3345]], "relaxed_in": "r²SCAN", "starting_structure": "a calculated one from the Alexandria database"}, "ground_state": {"method": "r²SCAN", "program": "our DFT code", "energy_above_hull_meV_per_atom": 11, "magnetic_order": "none"}, "notes_on_the_results": {"notes": ["Within 1.5 eV of the Fermi level the density of states, per eV and atom and averaged over about 0.1 eV, is highest (1.96) at −1.45 eV. Within 1.5 eV of the Fermi level it is lowest (0.35) at +0.50 eV.", "The remaining notes are on the crystal's structure and ground state.", "Another structure of this formula, one built by analogy with a form of ZrPd₆Au₂, in space group P4_2/mnm, lies 11 meV per atom below the crystal."]}, "run_times": {"this_property": ["Our DFT code, r²SCAN single point with density of states (9 atoms, 10×10×10 k-mesh, 18×18×18 k-mesh for the density of states): 38 s on 16 vCPUs (AMD EPYC)."]}}